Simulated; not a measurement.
{"formula": "ThP", "space_group": "Fm-3m", "property": "plasma frequency and Fermi velocity", "method": {"name": "r²SCAN", "program": "The DFT code and BoltzTraP2 26.3.1", "known_error": "In our tests on 28 metals, its plasma frequencies missed the measured ones by 13% in the median and were mostly too high, most of all in the magnets Fe and FeSn, at 1.7 and 2.6 times the measured."}, "notes": ["BoltzTraP2 interpolated the bands from 145 irreducible k-points. The sums over the Fermi surface are at 300 K, without spin–orbit coupling. The plasma frequency is Drude's, unscreened. All electrons are taken to have one mean free path λ, which isn't calculated. Correlations that make electrons heavier are left out."], "structure": {"cell": {"a": 5.869}, "sites": [["Th", "4a", 0, 0, 0], ["P", "4b", 0.5, 0.5, 0.5]], "relaxed_in": "r²SCAN", "starting_structure": "a measured one from the Crystallography Open Database"}, "values": {"plasma_frequency_eV": 5.68, "rms_fermi_velocity_1e5_m_per_s": 6.97, "resistivity_times_mean_free_path_1e-16_ohm_m2": 11.4}, "ground_state": {"method": "r²SCAN", "program": "dft", "energy_above_hull_meV_per_atom": 0, "magnetic_order": "none"}, "run_times": {"this_property": ["r²SCAN single point with band energies, 3 runs (2 atoms, 1,024 k-points): from 3 s (bands at 145 k-points) to 7 s (bands at 320 k-points) on 4 vCPUs (AMD EPYC), summing to 16 s.", "BoltzTraP2, band interpolation and Boltzmann transport, 2 runs (2 atoms, 3 bands): 7 s (56 irreducible k-points) and 9 s (145 irreducible k-points) on 4 vCPUs (Intel Xeon).", "Together these used 2.1 vCPU-minutes."]}}